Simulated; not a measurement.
{"formula": "PrFe4P12", "space_group": "Im-3", "property": "relaxed structure and ground state", "method": {"name": "B3LYP", "program": "our DFT code", "in_general": "The crystal is relaxed with density functional theory in our DFT code, a plane-wave PAW code, using B3LYP, a hybrid functional that was fitted to molecules, with a fifth of exact exchange, with spin. DFT starts from a learned potential's guess (PET-MAD or PET-OMat) where that lies near the starting structure, and from the starting structure too where the guess goes far. A few collinear magnetic orders are tried wherever a moment survives, and the relaxation keeps the starting symmetry unless such an order lowers it. All this is at 0 K, for perfectly ordered crystals, without zero-point energy, spin–orbit coupling, a Hubbard U or long-range dispersion forces. Here r²SCAN relaxes each crystal first and searches its magnetic orders. B3LYP then relaxes it again on a coarser k-mesh, and its energy is corrected to the usual mesh by the change that r²SCAN shows between the two. In HSE06, where we tested it, that leaves an error of about 2 meV per atom in an insulator, and up to 20 in a metal. Where both functionals give a crystal no moments and a gap of over 0.15 eV, and r²SCAN shows that the coarser mesh displaces its structure, that is corrected in the same way.", "caveats": ["Holding 4f in the core can leave false steps in formation energy against La and Lu, which keep it in the valence. We haven't measured them in B3LYP. A frozen 4f shell overstates the lanthanides' contraction. In our r²SCAN tests against measured cells, insulators' volumes were typically 2% too large with Pr or Nd and 1 to 2% too small with Dy to Tm, against 0.5% too large with Y, La or Lu.", "Our PAW files hold the 4f electrons of Pr in the core, as those of a trivalent ion, so its 4f moments and levels are left out unless a method treats that shell by name."]}, "notes": ["Pr is calculated as trivalent, with its 4f electrons held in the core, so their moment and levels are left out. Its PAW file is pslibrary's, regenerated by Quantum ESPRESSO 7.5's atomic code with an added f projector that was set by agreement with VASP.", "Holding 4f in the core can leave false steps in formation energy against La and Lu, which keep it in the valence. We haven't measured them in B3LYP. A frozen 4f shell overstates the lanthanides' contraction. In our r²SCAN tests against measured cells, insulators' volumes were typically 2% too large with Pr or Nd and 1 to 2% too small with Dy to Tm, against 0.5% too large with Y, La or Lu.", "B3LYP began from r²SCAN's result, and ran on a coarser k-mesh. Its energy is corrected to the usual mesh by the change that r²SCAN shows between the two, which in a metal leaves it uncertain by 5 to 20 meV per atom."], "structure": {"cell": {"a": 7.894}, "sites": [["Pr", "2a", 0, 0, 0], ["Fe", "8c", 0.25, 0.25, 0.25], ["P", "24g", 0, 0.1474, 0.3553]], "relaxed_in": "B3LYP", "starting_structure": "a measured one from the Crystallography Open Database", "before_relaxation": {"space_group": "Im-3", "cell": {"a": 7.813}, "sites": [["Pr", "2a", 0, 0, 0], ["Fe", "8c", 0.25, 0.25, 0.25], ["P", "24g", 0, 0.1508, 0.3521]]}}, "values": {"volume_Å3_per_atom": 14.47, "density_g_per_cm3": 4.97, "formation_energy_eV_per_atom": -0.317, "band_gap_eV": 0.0, "magnetic_order_without_4f_moments": "ferromagnetic", "net_spin_moment_without_4f_moments_μB_per_formula_unit": 0.59, "largest_atomic_spin_moment_without_4f_moments_μB": 0.11}, "measured": ["Measured at an unlisted temperature: a = 7.813 Å (Journal of Alloys and Compounds 323, 516, 2001; COD 1526596). The relaxed volume is 3.1% larger. In the measured cell, the relaxed fractional coordinates put every atom within 0.04 Å of its measured place."], "notes_on_the_results": {"notes": ["Relaxed PrFe₄P₁₂: space group Im-3, 17 atoms in the primitive cell, 14.47 Å³ per atom, 4.97 g/cm³", "Neighbours: Pr has 12 P at 3.04 Å and 8 Fe at 3.42 Å [distorted PrP₁₂ icosahedron]. Fe has 6 P at 2.29 Å and 2 Pr at 3.42 Å [FeP₆ octahedron, angles 82 to 98°]. P has 2 P at 2.29 and 2.33 Å, 2 Fe at 2.29 Å and 1 Pr at 3.04 Å. The shortest Fe–Fe distance is 3.95 Å.", "Formation energy: −0.317 eV per atom, from double hcp Pr (space group P6_3/mmc), ferromagnetic bcc Fe (space group Im-3m) and black P (space group Cmce; measured enthalpies start from red P or else from white P, which lies higher).", "Magnetism: ferromagnetic, with a net moment of 0.59 μB per formula unit (μ₀M = 0.028 T). The moments within atomic spheres, whose radii are about 0.4 of each atom's shortest bond and so grow with it, are Pr −0.03, Fe 0.11 μB. Pr's 4f moment is left out, since its 4f electrons are held in the core. r²SCAN gives smaller moments or none. These came from a start with parallel high spins in B3LYP, which ended 3 meV per atom below its run from r²SCAN's state, before any atom moved. Opposed spins of that size weren't tried, so they may lie lower.", "r²SCAN had relaxed the crystal to 13.95 Å³ per atom.", "Band gap (B3LYP): none, so it is a metal."]}, "run_times": {"this_calculation": ["Our DFT code, r²SCAN single point, 10 runs (17 atoms): from 11 s (4×4×4 k-mesh, spin-polarised) to 77 s (108 k-points, spin-polarised, light settings) on 4 vCPUs (Intel Xeon), summing to 5.0 min.", "Our DFT code, r²SCAN single point, 4 runs (spin-polarised): from 13 s (17 atoms, 5×5×5 k-mesh, light settings) to 42 s (34 atoms, 54 k-points, light settings) on 16 vCPUs, summing to 1.8 min.", "Our DFT code, r²SCAN relaxation, 4 runs (17 atoms, 6×6×6 k-mesh, spin-polarised): from 16 s (5 steps) to 65 s (7 steps) on 16 vCPUs (Intel Xeon), summing to 2.6 min.", "Our DFT code, r²SCAN single point (34 atoms, 54 k-points, spin-polarised, light settings): 26 s on 16 vCPUs (AMD EPYC).", "Our DFT code, B3LYP single point, 3 runs (17 atoms, 4×4×4 k-mesh): from 82 s to 4.6 min (spin-polarised) on 16 vCPUs, summing to 9.2 min.", "Our DFT code, B3LYP relaxation, 2 runs (17 atoms, 4×4×4 k-mesh): 2.7 min (6 steps) and 7.2 min (spin-polarised, 5 steps) on 16 vCPUs (AMD EPYC).", "Together these used 6.7 vCPU-hours."]}}